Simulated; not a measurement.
{"formula": "Na6ZnS4", "space_group": "P6_3mc", "property": "band gap under pressure", "method": {"name": "r²SCAN, from cells of slightly less and more volume with the shape and atoms relaxed, at 0 K", "program": "dft", "known_error": "In our tests of r²SCAN on nine mostly stiff crystals without moments, the gap's dE/d ln V was on average 1.0 eV from the measured one and its dE/dP 7 meV per GPa, though a soft crystal's error per GPa can be many times that."}, "notes": ["The remaining notes are on the crystal's structure and ground state.", "The gap in r²SCAN is typically 20 to 30% too narrow, by our tests."], "structure": {"cell": {"a": 8.889, "c": 6.867}, "sites": [["Na", "6c", 0.1475, 0.8525, 0], ["Na", "6c", 0.4699, 0.5301, 0.327], ["Zn", "2b", "1/3", "2/3", 0.7101], ["S", "2b", "1/3", "2/3", 0.0549], ["S", "6c", 0.188, 0.812, 0.6033]], "relaxed_in": "r²SCAN", "starting_structure": "a calculated one from the Materials Project"}, "values": {"gap_slope_with_pressure_meV_per_GPa": 59.1, "gap_slope_with_log_volume_eV": -2.02, "least_direct_gap_slope_with_log_volume_eV": -2.02, "hydrostatic_bulk_modulus_GPa": 34.1}, "ground_state": {"method": "r²SCAN", "program": "dft", "energy_above_hull_meV_per_atom": 0, "band_gap_eV": 2.75, "magnetic_order": "none"}, "notes_on_the_results": {"notes": ["With 2% less and more volume (steps of 0.02 in ln V), and the shape and atoms relaxed, the pressure changes by +0.71 and −0.65 GPa, which is a bulk modulus of 34.1 GPa. Each 1% of volume changes a by 0.29% and c by 0.41%.", "The r²SCAN gap changes by +40 meV when squeezed and by −41 meV when stretched, so dE/d ln V is −2.02 eV and dE/dP is 59.1 meV per GPa.", "The gap stays direct, so the least direct gap has nearly the same slope."]}, "run_times": {"this_property": ["r²SCAN relaxation in a fixed cell, 5 runs (22 atoms, 150 k-points): from 15 s (2 steps) to 29 s (4 steps) on 16 vCPUs (AMD EPYC), summing to 1.7 min.", "r²SCAN single point with band energies, 3 runs (22 atoms, 36 k-points, bands at 28 k-points): 16 to 26 s each on 16 vCPUs, summing to 59 s.", "Together these used 43 vCPU-minutes."]}}